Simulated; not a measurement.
{"formula": "KOs2O8", "space_group": "P-1", "property": "Mössbauer parameters", "of": {"nucleus": "189Os"}, "method": {"name": "r²SCAN+rVV10", "program": "dft", "known_error": "These runs use the DFT code's usual PAW data, as the ground state did."}, "notes": ["The parameters are for atoms at rest. Velocities are for the γ ray of 36.2 keV. The coupling is eQVzz, for the ground level's tabulated quadrupole moment Q of +860 mb (Stone, IAEA, INDC(NDS)-0833, 2021).", "The hyperfine field rests on the calculated magnetic order, leaves out its orbital and dipolar parts, which can be as large, and isn't given as a value. It has hardly been tested at this nucleus, and may be several times off.", "The isomer shift is against a source of ¹⁸⁹Ir, from the density at the nucleus by a straight line that is fitted to the measured shifts of 5 sites. So few sites, none of them in an alloy, make the known error itself unsure, and three of them are complex ions, which we calculated in salts of our own choice. We haven't compared this nucleus's calculated couplings with measured ones.", "Spin–orbit coupling is left out, which can move the gradients at and beside Os. In our tests it moved some heavy elements' by next to nothing, and Bi's in Bi₂Se₃ by over half.", "The gradients are those of the magnetic state, whose order, uneven filling of the orbitals or slight distortion can give a site a gradient or an asymmetry that the structure's symmetry forbids.", "The remaining notes are on the crystal's structure and ground state.", "Without a U, r²SCAN+rVV10 can turn an insulating oxide or halide with moments into a metal.", "r²SCAN+rVV10 can give a metal moments that are too large, or that the real one lacks, and can choose the wrong order."], "caution": "The crystal's structure or ground state is in some doubt; see the notes after the results.", "structure": {"cell": {"a": 4.884, "b": 5.61, "c": 7.073, "alpha": 111.22, "beta": 106.8, "gamma": 91.1}, "sites": [["K", "1a", 0, 0, 0], ["Os", "2i", 0.4203, 0.3326, 0.6894], ["O", "2i", 0.2135, 0.6762, 0.243], ["O", "2i", 0.2709, 0.2921, 0.4257], ["O", "2i", 0.2733, 0.0718, 0.7169], ["O", "2i", 0.3615, 0.6278, 0.8512]], "relaxed_in": "r²SCAN+rVV10", "starting_structure": "a guess, made by putting other elements into another crystal's structure, and relaxing or resizing it with learned potentials"}, "values": {"sites": {"Os": {"isomer_shift_mm_per_s": -3.1, "quadrupole_coupling_mm_per_s": -6.2, "Vzz_1e21_V_per_m2": -8.7, "asymmetry": 0.36, "Vzz_axis": "at 67° to its shortest bond (to O)", "contact_hyperfine_field_T": null}}}, "ground_state": {"method": "r²SCAN+rVV10", "program": "dft", "energy_above_hull_meV_per_atom": 13, "magnetic_order": "ferromagnetic", "kind_of_order_is_decided_in_this_method": false}, "notes_on_the_results": {"notes": ["At Os the calculation gives a contact hyperfine field of −16.6 T, counted as positive along the crystal's net spin moment.", "By Löwdin's projections in the DFT code, Os's d orbitals hold 5.47 electrons, and dxy + dx²−y² − (dxz + dyz)/2 − dz² is −0.10, with z along the axis of Vzz. These counts move charge from anions to cations, so they compare only between sites with like neighbours, and to about 0.03 electron. A positive imbalance makes Vzz more positive, but uneven p orbitals, which aren't counted, often outweigh it.", "The remaining notes are on the crystal's structure and ground state.", "The crystal's relaxation began in space group P1 with 11 atoms in the primitive cell, and ended within 0.03 Å of the higher symmetry of space group P-1.", "The crystal's strongest bonds, judged by their lengths, formed layers before its relaxation, and now form a three-dimensional network.", "The magnetic order is undecided, since the lowest states are too close to rank with confidence.", "The ground state's Fermi level lies about 0.4 eV above a gap of about 3.0 eV, with 1 electron between them for every 11 atoms."]}, "run_times": {"this_property": ["r²SCAN+rVV10 single point with electric field gradients (11 atoms, 1,188 k-points, spin-polarised): 4.6 min on 16 vCPUs (Intel Xeon).", "r²SCAN+rVV10 single point with electric field gradients on a coarser k-mesh as a check (11 atoms, 560 k-points, spin-polarised): 62 s on 16 vCPUs (Intel Xeon).", "r²SCAN+rVV10 single point (11 atoms, 588 k-points, spin-polarised): 2.7 min on 16 vCPUs (Intel Xeon).", "Together these used 2.2 vCPU-hours."]}}